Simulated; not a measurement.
{"formula": "CdGaSbS", "space_group": "R3m", "property": "surface energy and band edges", "of": {"face": "(0 1 -1 2)", "terminations": ["SbS, with CdGa at 0.85 Å beneath it as cut", "CdGa, with SbS at 0.86 Å beneath it as cut"]}, "method": {"name": "r²SCAN+rVV10 on a slab", "program": "dft"}, "notes": ["The cut breaks 3.2 Cd–S (2.60 Å) and 3.2 Ga–Sb (2.60 Å) bonds per nm², for the two new faces together.", "The slab's two sides differ, so its energy and stress are their means, and any pair of numbers is in the order of the terminations.", "The slab is bare and stoichiometric. A learned potential (PET-OMat) chose its cut.", "The values leave out spin–orbit coupling.", "The remaining notes are on the crystal's structure and ground state.", "Without spin–orbit coupling, a narrow gap in r²SCAN+rVV10 of a compound of Sb, Te, Hg or Tl can be too wide as well as too narrow.", "With spin–orbit coupling a gap in r²SCAN+rVV10 is usually too narrow, so it needn't be nearer the real one than the gap without."], "caution": "Some of these results are doubtful; see the notes after them.", "values": {"mean_surface_energy_J_per_m2": null, "ionisation_energy_eV": null, "electron_affinity_eV": null}, "structure": {"cell": {"a": 4.239, "c": 20.65}, "sites": [["Cd", "3a", 0, 0, 0], ["Ga", "3a", 0, 0, 0.489], ["Sb", "3a", 0, 0, 0.8655], ["S", "3a", 0, 0, 0.3762]], "relaxed_in": "r²SCAN+rVV10", "starting_structure": "a calculated one, made by putting other elements into a structure from the Materials Project or the Crystallography Open Database and relaxing it with the learned potential PET-OMat", "slab": {"atoms": 56, "thickness_A": 24.2, "surface_cell": {"a": 7.31, "b": 8.48, "gamma": 90.0}}}, "ground_state": {"method": "r²SCAN+rVV10", "program": "dft", "energy_above_hull_meV_per_atom": 14, "magnetic_order": "none"}, "notes_on_the_results": {"notes": ["As cut, the slab seems to have an electric field inside, from a polar cut or from charge that passes between its sides, and it wasn't relaxed. Another termination of this face needn't have one. Such a field tilts a slab's levels, and makes its energy depend on its thickness. So its figures are unreliable, and none is given as a value."], "on_the_method": {"known_error": "None applies, since it gives no value."}}, "run_times": {"this_property": ["The learned potential PET-OMat, first guess at the structure, which DFT may not use (4 atoms): 9 s on 4 vCPUs (AMD EPYC).", "The learned potential PET-OMat, screening and relaxations of candidate slabs, 4 runs (at most 128 atoms): from 42 s (1 face) to 2.6 min (12 faces) on 16 vCPUs (AMD EPYC), summing to 5.0 min.", "r²SCAN+rVV10 relaxation in a fixed cell, 8 runs (cell with vacuum): from 36 s (16 atoms, 36 k-points, 6 steps) to 2.7 min (80 atoms, 6 k-points, 6 steps) on 16 vCPUs (AMD EPYC), summing to 9.7 min.", "r²SCAN+rVV10 relaxation in a fixed cell (28 atoms, 12 k-points, cell with vacuum, 5 steps): 2.1 min on 4 vCPUs (Intel Xeon 6975P-C).", "r²SCAN+rVV10 single point, 20 runs: from 17 s (8 atoms, 224 k-points) to 4.9 min (80 atoms, 39 k-points, cell with vacuum) on 16 vCPUs (AMD EPYC), summing to 29 min.", "r²SCAN+rVV10 single point, 7 runs: from 7 s (4 atoms, 256 k-points) to 2.3 min (28 atoms, 21 k-points, cell with vacuum) on 4 vCPUs, summing to 5.7 min.", "r²SCAN+rVV10 single point with band energies, 4 runs (cell with vacuum): from 63 s (40 atoms, 16 k-points, bands at 20 k-points) to 5.8 min (80 atoms, 14 k-points, bands at 15 k-points) on 16 vCPUs (AMD EPYC), summing to 11 min.", "r²SCAN+rVV10 single point with band energies (4 atoms, 196 k-points, bands at 1 k-point): 7 s on 4 vCPUs (AMD EPYC).", "HSE06 single point with band energies (4 atoms, 196 k-points, bands at 1 k-point): 20 s on 16 vCPUs (AMD EPYC).", "HSE06 single point, 3 runs (cell with vacuum): from 9.8 min (16 atoms, 15 k-points) to 13 min (28 atoms, 8 k-points) on 16 vCPUs (AMD EPYC), summing to 34 min.", "HSE06 single point (56 atoms, 4 k-points, cell with vacuum): 51 min on 32 vCPUs (AMD EPYC).", "Together these used 52 vCPU-hours.", "These runs were for 5 cuts of its faces together."]}}